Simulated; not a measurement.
{"formula": "C24H38Br2NiO2P2", "space_group": "P-1", "property": "Bader charges", "method": {"name": "r²SCAN+rVV10, with Bader's analysis of the density", "program": "our DFT code", "known_error": "In our tests on over 100 crystals, our DFT code's and VASP's mean charges of an element differed by 0.01 e in the median, and by about 0.3 e at most, in perchlorates, where our DFT code's match a calculation with all the electrons."}, "notes": ["Sites are numbered by element in the order of the structure's list, and are given only where an element's atoms differ by 0.05 e or more.", "A Bader charge is not an oxidation state: in a salt it's usually smaller, and in an alloy it also counts how the atoms share the space.", "Our own script averages the atoms' charges, and gives any maximum of the density on a bond between two like atoms of a non-metal or metalloid to those atoms."], "caution": "The crystal's structure or ground state is in some doubt; see the notes after the results.", "structure": {"cell": {"a": 8.089, "b": 8.588, "c": 10.797, "alpha": 108.75, "beta": 94.29, "gamma": 114.22}, "sites": [["Ni", "1a", 0, 0, 0], ["H", "2i", -0.0081, 0.852, 0.3406], ["H", "2i", 0.0941, 0.4135, 0.8826], ["H", "2i", 0.1099, 0.7222, 0.0785], ["H", "2i", 0.1263, 0.6538, 0.215], ["H", "2i", 0.1171, 0.7407, 0.4567], ["H", "2i", 0.1952, 0.7659, 0.8602], ["H", "2i", 0.2627, 0.159, 0.3881], ["H", "2i", 0.2789, 0.5452, 0.3965], ["H", "2i", 0.2774, 0.2244, 0.6405], ["H", "2i", 0.3211, 0.0643, 0.2379], ["H", "2i", 0.336, 0.9864, 0.3695], ["H", "2i", 0.341, 0.3444, 0.8966], ["H", "2i", 0.3632, 0.5763, 0.8015], ["H", "2i", 0.3823, 0.0811, 0.6446], ["H", "2i", 0.4058, 0.4669, 0.5714], ["H", "2i", 0.386, 0.6908, 0.0517], ["H", "2i", 0.441, 0.1669, 1.0096], ["H", "2i", 0.4961, 0.0673, 0.8576], ["H", "2i", 0.5151, 0.3243, 0.7207], ["C", "2i", 0.0474, 0.6996, 0.1613], ["C", "2i", 0.0541, 0.8776, 0.2578], ["C", "2i", 0.1507, 0.7665, 0.6616], ["C", "2i", 0.1747, 0.7058, 0.5315], ["C", "2i", 0.2168, 0.7197, 0.7596], ["C", "2i", 0.255, 0.0316, 0.317], ["C", "2i", 0.2655, 0.5972, 0.4989], ["C", "2i", 0.3087, 0.6116, 0.7256], ["C", "2i", 0.3347, 0.2108, 0.8381], ["C", "2i", 0.3334, 0.5503, 0.5961], ["C", "2i", 0.3777, 0.2088, 0.7023], ["C", "2i", 0.479, 0.1859, 0.9188], ["P", "2i", 0.0909, 0.0444, 0.8204], ["O", "2i", 0.0523, 0.8671, 0.6834], ["Br", "2i", 0.1982, 0.3065, 0.1273]], "relaxed_in": "r²SCAN+rVV10", "starting_structure": "a measured one from the Crystallography Open Database"}, "values": {"mean_charges_e": {"Ni": 0.44, "H": 0.03, "C": -0.06, "P": 1.87, "O": -1.38, "Br": -0.5}, "charges_of_unlike_sites_e": {"H1": 0.02, "H2": 0.01, "H3": 0.02, "H4": 0.02, "H5": 0.06, "H6": 0.06, "H7": 0.03, "H8": 0.06, "H9": 0.01, "H10": 0.02, "H11": 0.01, "H12": 0.04, "H13": 0.05, "H14": 0.02, "H15": 0.04, "H16": 0.01, "H17": 0.03, "H18": 0.02, "H19": 0.02, "C1": -0.01, "C2": -0.53, "C3": 0.46, "C4": -0.01, "C5": -0.02, "C6": -0.01, "C7": -0.03, "C8": -0.04, "C9": -0.51, "C10": -0.03, "C11": -0.02, "C12": -0.02}, "mean_basin_volumes_Å3": {"Ni": 15.6, "H": 6.6, "C": 10.1, "P": 10.0, "O": 13.9, "Br": 34.0}}, "ground_state": {"method": "r²SCAN+rVV10", "program": "our DFT code", "energy_above_hull_meV_per_atom": 111, "magnetic_order": "none"}, "notes_on_the_results": {"notes": ["The remaining notes are on the crystal's structure and ground state.", "Its volume ends 5% smaller than in the measured structure from which it began. The calculation leaves out thermal and zero-point expansion.", "In our tests on crystals of molecules, so narrow a gap in r²SCAN+rVV10 was typically 40 to 50% narrower than HSE06's."]}, "run_times": {"this_property": ["Our DFT code, r²SCAN+rVV10 single point with Bader charges (69 atoms, 72 k-points): 52 s on 16 vCPUs (Intel Xeon)."]}}